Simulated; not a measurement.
{"title": "Selective deposition: MoO₂Cl₂ [dichlorodioxomolybdenum] on a layer of the inhibitor hexyne [3-hexyne] on bare C54-TiSi₂(001)", "layer": {"each_molecule_binds_by": "hexyne → C₆H₉* + H*", "molecules_in_the_full_cell": 4, "molecules_per_nm2": 2.6, "note": "The layer is taken as given here, whether or not it would form and last at a process's temperature."}, "notation": "A star marks what is bound to the surface, and an inhibitor's group is written as its formula in square brackets.", "series": [{"series": "Selective deposition: MoO₂Cl₂ [dichlorodioxomolybdenum] on a layer of hexyne [3-hexyne] on each surface", "what_changes": "the surface"}, {"series": "Selective deposition: each precursor on a layer of hexyne [3-hexyne] on bare C54-TiSi₂(001)", "what_changes": "the precursor"}, {"series": "Selective deposition: MoO₂Cl₂ [dichlorodioxomolybdenum] on a layer of each inhibitor on bare C54-TiSi₂(001)", "what_changes": "the inhibitor"}], "method": {"slab": "The slab was cut from the bulk crystal, with 4 atomic layers. The lowest 2 are held at the bulk's places. Learned potentials proposed the layer's packing. For this record DFT relaxed all but the 48 held atoms of the slab's 160 (Ti₃₂Si₆₄C₂₄H₄₀), in a periodic cell of 12.55 by 12.62 Å at 98° (1.57 nm²) that is 27.5 Å high. Those atoms and that height are the full layer's.", "dft": "Plane-wave PAW DFT, with a cutoff of 540 eV (around which the plane waves fade out), a 2×2 mesh of k-points shifted from Γ by 0.5 and 0.5 of a step, Gaussian smearing of 0.2 eV and a dipole correction. Each gas is one molecule in a box, at the same cutoff. Structures were converged on r²SCAN+rVV10's own forces, to 0.05 eV/Å, or at worst 0.1, unless a doubt says otherwise, by our optimiser, in which a learned potential only chooses the next point. Each energy is then a single point with a search for lower electronic states, magnetic ones included. The values in optB88-vdW and rev-vdW-DF2 are such single points on r²SCAN+rVV10's structures, and not those methods' own minima or saddles.", "search": "The structures were proposed by the potential PET-MAD (PET-MAD-S 1.6, learned from r²SCAN without spin), with D3(BJ) added. For binding, the whole precursor was dropped on the layer from up to 32 starts, and the lowest were briefly annealed with the layer. A reaction's own start counts as bound too, unless the potential's way in to it has a hump that would hinder it. A lower start behind such a hump is noted, or listed as a reaction if it binds by over 1.8 eV. Each search's energies count from the lowest, in DFT, of a few forms of the layer alone, among them any lower one that it had itself made. These reactions were searched, unless a note says otherwise: the sort that is fastest on the clean face and up to two others, at the roomiest places that the layer leaves, and the likeliest of a few sorts of attack on the inhibitor. For each, the precursor was lowered into the layer from up to 32 starts, held with its bonds half made, and annealed. The lowest structures were climbed to saddles, or scanned along those bonds. Where the top was low, the precursor was also drawn back out by stages, to look for a higher point on its way in. DFT then converged the best path's top and its products, but didn't follow the path between them. A saddle has a negative curvature in DFT along the reacting bonds, and may have soft unstable motions besides. Where none was reached, the top is a structure that springs held, without the springs' energy, which can lie above or below the true saddle. Where the way in has a top too, the values are for the one whose free energy at 500 K is estimated to be higher, and each rate takes whichever is higher by its own method and temperature. A second learned potential also annealed some of the best structures, and its structure is used where DFT found that clearly lower. A lower pose or path, or another reaction altogether, may exist.", "warnings": "The optimiser's points go through the program's interface for dynamics, which can warn of a trajectory's energy whenever the search jumps to an unrelated structure. A real change of electronic state at a given structure shows against its single point, and is then listed as a doubt.", "states": "All of these are r²SCAN+rVV10's, unless a key names another method. An atom's number is its place in the cell, and a bonded neighbour is any atom within about 1.3 times the sum of the covalent radii, which at a saddle can be a mere contact. Energies count from the surface before the step, with any arriving gas far away. Atoms' moments are Hirshfeld's. The dipole is the whole cell's, and is positive where its positive end is on top. The room above a site is the mean distance to the inhibitors' nearest heavy atom from points 1.5, 3 and 4.5 Å above it, each counted up to 6 Å. Positions are those of the precursor and the atoms that hold it, with the vacuum along +z.", "rates": "Rates are by transition-state theory, from each named method's energies on r²SCAN+rVV10's structures, with a value for each temperature. The spread is the range of the methods' logarithms. rev-vdW-DF2 and optB88-vdW are close kin, so their agreement shows little. Gases are ideal, with their translation, rigid rotation, symmetry number and spin. Vibrations from the clean face are r²SCAN+rVV10's harmonic ones for the same sort of state without the inhibitor, so they leave out any entropy that crowding takes. Estimated vibrations come from a rule of ours, which turns a gas's rigid motions into soft vibrations and is fitted to calculated ones, so their prefactors are only typical ones. On 919 calculated states, most of them outside that fit, it misses the free energy's thermal part by 12% on average (about 13-fold in a rate at 280 °C), and by far more with bulky ligands, so it's shifted to match a like calculated state where there is one. Every site is taken to cover 0.2 nm², to match the calculated one, to ignore its neighbours and to trap each molecule that strikes it while it's empty. Desorption follows from that by detailed balance. “At once” marks a constant over kT/h, about 10¹³ s⁻¹, where this theory fails and no spread is given. A reaction's rate is how fast an unreacted site is converted for good, if that were its only reaction. A product can fall back until its by-product leaves, or until a further step uses it up, which is assumed to take a second. Only the time that a site spends unreacted is counted, so a rate can exceed that step's. The rate includes the wait for a molecule, so it can't exceed the collisions, and methods that all reach that limit may still differ on the barrier. Tunnelling, other conformers and a weakly bound molecule's free gliding are left out, so the spread isn't the whole error. These are single steps on an ideal face, and not rates of growth."}, "known_errors": ["This method's transition states missed our check against measurements: r²SCAN+rVV10 put 18 of 19, mostly of small molecules on silicon and metals, lower against the gas than experiments do, and was off by 0.38 eV on average (76% of their mean size, or 3.7 decades in a rate at 250 °C), and rev-vdW-DF2 by 0.30 eV (59%). A second check judged r²SCAN+rVV10's mean errors by pass marks that we fixed beforehand. Its measurements are mostly of small molecules, and its desorptions mostly of weakly bound ones, near 200 K. The 55 free-energy barriers to desorption from metals were 22% off, mostly too high, which passes, but is no better than guessing one value for all (rev-vdW-DF2 was 30% off, mostly too low, and misses). Without Au and Ag r²SCAN+rVV10's error is 32%, which would miss. The 31 on bare oxides and graphite were 18% off, which passes (rev-vdW-DF2 was 29% off, and misses). The 20 prefactors of desorption were 1.5 decades off, mostly too high, which only just passes, but is no better than guessing one value for all. The 16 free-energy barriers to a first reaction on metals were 26% off, mostly too low, which misses (rev-vdW-DF2 was 26% off, mostly too low, and misses). The 14 free-energy barriers to a layer's decomposition on metals were 51% off, mostly too high, which misses, and is no better than guessing one value for all (rev-vdW-DF2 was 50% off, and misses). The worst was four times too high, in a perfect layer that left its fragments no free site, and 3 more layers gave no value. The 10 chances that a precursor reacts at a collision were 4.2 decades off, too high in 8, which misses, and is no better than guessing one value for all (rev-vdW-DF2 was 4.0 decades off, too high in 8, and misses). About half of those references are our estimates from the dose that saturates a face, whereas the calculation is for its best site. The 12 chances that H₂ or CH₄ reacts at a collision with a metal were 1.6 decades off, too high in 12, which passes (rev-vdW-DF2 was 1.0 decades off, too high in 10, and passes). The 43 full layers' densities were 27% off, which misses. On metals the outcome was right for 42 of 43 molecules that react on heating, and 18 of 27 that leave whole, which misses. Another 5 of its slowest cases hadn't ended. No rate was checked for a precursor of Mo, Ru or Hf, on a native oxide, or for any precursor on a layer.", "The layer is one packing in a small periodic cell, on an ideal slab, and a missing molecule repeats in every cell. A real layer has a range of gaps, and boundaries and dirt, and can spread aside to make room. A co-reactant can also change it, as by hydrolysing a silane's remaining ligands. So these numbers don't say whether a real film grows. No barrier in a layer has been checked against a measurement.", "Forty cases on layers were searched again, from another seed and with twice the effort. In r²SCAN+rVV10, 76 bound states moved by 0.06 eV on average (5% of the binding), and three were lower by 0.2 to 0.9 eV. 126 reactions' tops moved by 0.15 eV (13% of their mean distance from the gas's level): 12 were lower by 0.2 to 1.3 eV, and 14 higher by 0.2 to 1.0. So the fastest rate at 250 °C moved over a hundredfold on 17 of 75 faces. Both searches share their potentials and their rules for sites, and can miss the same path.", "Outside the rates, energies are electronic ones, extrapolated to no smearing, with no zero-point, thermal or entropy terms and no spin–orbit coupling. They hold for this slab and coverage, and the slab's size wasn't varied for this case.", "These are calculated steps on ideal slabs, and no forecast of whether or where a film grows, even where the methods agree. A rule that we built on such steps called 22 of 50 published cases of selective deposition rightly (44%), where always saying “no selectivity” gets 25.", "The TiSi₂(001) slab isn't in its lowest form. The values here count from the slab as it was prepared, unless they say otherwise. We didn't test whether a state has taken a lower form."], "on_the_full_layer": {"the_layer_alone": {"room_above_the_roomiest_site_Å": 3.3, "work_function_eV": 3.11, "dipole_e_Å": 0.68}, "binding": {"value": {"quantity": "adsorption energy of the whole precursor, which is negative where it binds", "eV": {"r²SCAN+rVV10": -3.19, "optB88-vdW": -2.95, "rev-vdW-DF2": -2.79}, "agreement": "The slab's 3 methods with dispersion agree on the sign, and span 0.40 eV, or 13% of r²SCAN+rVV10's value."}, "held_by": "bonding of its Mo to the face's Si, bonding of its O to the face's Ti and bonding of its O to the face's Si", "shortest_distances_Å": {"its O to the face's Ti": 1.92, "its Mo to the face's Si": 2.4}, "height_of_its_Mo_above_the_undisturbed_layer's_highest_heavy_atom_Å": -1.5, "bader_charge_of_the_bound_molecule_e": -2.12}, "reactions": [{"sort": "scission of its Mo–Cl bond", "equation": "MoO₂Cl₂ → MoO₂Cl* + Cl*", "outcome": "Its products didn't keep their bonds as DFT relaxed them."}, {"sort": "scission of its Mo–O bond", "equation": "MoO₂Cl₂ → MoOCl₂* + O*"}], "not_searched": ["No attack on the inhibitor was searched, since none of the usual sorts suits it and this precursor."], "rates": {"celsius": [250, 400, 550], "gas_pressure_Pa": 10, "log10_collisions_with_a_site_per_second": [4.2, 4.2, 4.1], "the_whole_molecule": {"vibrations": "estimated", "entropy_of_adsorption_J_per_mol_K_at_400_C_and_1_bar": -216, "desorption": {"log10_prefactor_per_second_at_400_C": 19.2, "arrhenius_activation_energy_eV_at_400_C": {"r²SCAN+rVV10": 3.12, "rev-vdW-DF2": 2.72, "optB88-vdW": 2.88}, "log10_rate_constant_per_second": {"r²SCAN+rVV10": [-10.8, -4.1, 0.1], "rev-vdW-DF2": [-7.0, -1.2, 2.5], "optB88-vdW": [-8.6, -2.3, 1.6], "spread": [3.8, 2.9, 2.4]}}, "log10_share_of_sites_taken_if_it_did_not_react": {"r²SCAN+rVV10": [0.0, 0.0, 0.0], "rev-vdW-DF2": [0.0, 0.0, 0.0], "optB88-vdW": [0.0, 0.0, 0.0], "spread": [0.0, 0.0, 0.0]}}, "reactions": [{"equation": "MoO₂Cl₂ → MoOCl₂* + O*"}]}}, "on_the_layer_with_one_molecule_missing": {"the_layer_alone": {"room_above_the_roomiest_site_Å": 4.7, "work_function_eV": 3.22, "dipole_e_Å": 0.57}, "binding": {"value": {"quantity": "adsorption energy of the whole precursor, which is negative where it binds", "eV": {"r²SCAN+rVV10": -4.72, "optB88-vdW": -4.5, "rev-vdW-DF2": -4.39}, "agreement": "The slab's 3 methods with dispersion agree on the sign, and span 0.33 eV, or 7% of r²SCAN+rVV10's value."}, "held_by": "bonding of its O to the face's Si, bonding of its Mo to the face's Si and bonding of its Cl to the face's Ti", "shortest_distances_Å": {"its Cl to the face's Ti": 2.38, "its Mo to the face's Si": 2.46, "its O to the face's Si": 1.7}, "height_of_its_Mo_above_the_undisturbed_layer's_highest_heavy_atom_Å": -1.5, "bader_charge_of_the_bound_molecule_e": -2.03, "notes": ["optB88-vdW's values are less sure, since the program warned of the bound precursor and the layer alone (density in vacuum).", "rev-vdW-DF2's values are less sure, since the program warned of the bound precursor and the layer alone (density in vacuum)."]}, "reactions": [{"sort": "scission of its Mo–Cl bond", "equation": "MoO₂Cl₂ → MoO₂Cl* + Cl*", "outcome": "DFT converged a saddle, which in the learned potential leads from the whole precursor to the products. On the way in between the inhibitors, the potential found no hump that lay above both its own top of the reaction and a level 1.1 eV under the gas.", "values": [{"quantity": "energy of the saddle, from the layer and the gas apart", "eV": {"r²SCAN+rVV10": -3.36, "optB88-vdW": -3.27, "rev-vdW-DF2": -3.18}, "agreement": "The slab's 3 methods with dispersion agree on the sign, and span 0.18 eV, or 5% of r²SCAN+rVV10's value."}, {"quantity": "barrier, from the bound precursor to the saddle", "eV": {"r²SCAN+rVV10": 1.36, "optB88-vdW": 1.23, "rev-vdW-DF2": 1.22}, "agreement": "The slab's 3 methods with dispersion span 0.14 eV, or 10% of r²SCAN+rVV10's value."}, {"quantity": "reaction energy with all the products on the surface, from the layer and the gas apart", "eV": {"r²SCAN+rVV10": -3.64, "optB88-vdW": -3.54, "rev-vdW-DF2": -3.44}, "agreement": "The slab's 3 methods with dispersion agree on the sign, and span 0.20 eV, or 5% of r²SCAN+rVV10's value."}], "notes": ["optB88-vdW's values are less sure, since the program warned of the layer alone (density in vacuum).", "rev-vdW-DF2's values are less sure, since the program warned of the layer alone (density in vacuum)."], "states": [{"state": "the reaction's top", "energy_eV": -3.36, "lengths_Å": {"Mo145–Cl149": 4.01, "Mo145–Si90": 3.42, "Cl149–Ti73": 2.29}, "height_of_its_Mo_above_the_undisturbed_layer's_highest_heavy_atom_Å": -1.2, "bonded_neighbours_Å": {"Ti73": "Cl149 2.29, 8 Si at 2.65 to 2.84", "Si90": "Si66 2.41, Si81 2.52, Si86 2.59, Si88 2.89, Ti56 2.56, Ti73 2.66, Ti80 2.66, Ti74 2.77", "Mo145": "O146 1.70, O147 1.72, Cl148 2.34, Si86 2.51", "Cl149": "Ti73 2.29"}, "bader_charges_e": {"Ti73": 1.39, "Si90": -0.58, "Mo145": 1.86, "Cl149": -0.63}, "work_function_eV": 3.99, "dipole_e_Å": -0.09}, {"state": "the products on the surface", "energy_eV": -3.64, "lengths_Å": {"Mo145–Cl149": 4.39, "Mo145–Si90": 4.15, "Cl149–Ti73": 2.28}, "height_of_its_Mo_above_the_undisturbed_layer's_highest_heavy_atom_Å": -1.3, "bonded_neighbours_Å": {"Ti73": "Cl149 2.28, 8 Si at 2.62 to 2.83", "Si90": "Si66 2.39, Si81 2.51, Si86 2.60, Si88 2.82, Ti56 2.52, Ti73 2.62, Ti80 2.66, Ti74 2.74", "Mo145": "O146 1.71, O147 1.73, Cl148 2.39, Si86 2.62, Si96 2.77", "Cl149": "Ti73 2.28"}, "bader_charges_e": {"Ti73": 1.38, "Si90": -0.56, "Mo145": 1.82, "Cl149": -0.63}, "work_function_eV": 3.99, "dipole_e_Å": -0.09}], "positions_Å": {"the reaction's top": "Ti73 0.46 2.36 12.56; Ti80 -0.42 -2.32 12.45; Si86 -1.38 0.27 12.50; Si90 1.16 -0.19 12.31; Mo145 -1.09 -0.58 14.85; O146 0.12 0.24 15.72; O147 -2.61 -0.69 15.63; Cl148 -0.33 -2.79 14.86; Cl149 0.91 2.89 14.74"}}], "not_searched": ["No further reaction was searched, since in the learned potential the precursor reacts freely with the face itself."], "note_on_the_rates": "The bound precursor hardly leaves at these temperatures, so its metal is taken up however slowly it then reacts.", "rates": {"celsius": [250, 400, 550], "gas_pressure_Pa": 10, "log10_collisions_with_a_site_per_second": [4.2, 4.2, 4.1], "the_whole_molecule": {"vibrations": "estimated", "entropy_of_adsorption_J_per_mol_K_at_400_C_and_1_bar": -191, "desorption": {"log10_prefactor_per_second_at_400_C": 17.9, "arrhenius_activation_energy_eV_at_400_C": {"r²SCAN+rVV10": 4.59, "rev-vdW-DF2": 4.26, "optB88-vdW": 4.37}, "log10_rate_constant_per_second": {"r²SCAN+rVV10": [-26.4, -16.5, -10.2], "rev-vdW-DF2": [-23.2, -14.0, -8.2], "optB88-vdW": [-24.3, -14.8, -8.9], "spread": [3.2, 2.5, 2.0]}}, "log10_share_of_sites_taken_if_it_did_not_react": {"r²SCAN+rVV10": [0.0, 0.0, 0.0], "rev-vdW-DF2": [0.0, 0.0, 0.0], "optB88-vdW": [0.0, 0.0, 0.0], "spread": [0.0, 0.0, 0.0]}}, "reactions": [{"equation": "MoO₂Cl₂ → MoO₂Cl* + Cl*", "note": "By r²SCAN+rVV10 at 250 °C its product mostly falls back, so its rate rests on the assumed further step, and would be higher if that is quicker, as when its parts move apart on the metal or one of them desorbs.", "vibrations": "from the clean face and estimated", "over_its_transition_state_from_the_bound_molecule": {"log10_prefactor_per_second_at_400_C": 13.2, "arrhenius_activation_energy_eV_at_400_C": {"r²SCAN+rVV10": 1.36, "rev-vdW-DF2": 1.22, "optB88-vdW": 1.23}, "log10_rate_constant_per_second": {"r²SCAN+rVV10": [0.1, 3.0, 4.9], "rev-vdW-DF2": [1.5, 4.1, 5.8], "optB88-vdW": [1.4, 4.0, 5.7], "spread": [1.4, 1.1, 0.9]}}, "log10_reverse_rate_constant_per_second": {"r²SCAN+rVV10": [10.5, 11.1, 11.5], "rev-vdW-DF2": [10.6, 11.2, 11.6], "optB88-vdW": [10.6, 11.1, 11.5], "spread": [0.1, 0.1, 0.1]}, "log10_rate_of_first_reaching_its_product_per_site_per_second": {"r²SCAN+rVV10": [0.1, 3.0, 4.0], "rev-vdW-DF2": [1.5, 3.8, 4.1], "optB88-vdW": [1.4, 3.8, 4.1], "spread": [1.4, 0.8, 0.1]}, "log10_rate_per_site_per_second": {"r²SCAN+rVV10": [-10.4, -8.0, -6.6], "rev-vdW-DF2": [-9.1, -7.1, -5.8], "optB88-vdW": [-9.2, -7.2, -5.9], "spread": [1.3, 0.9, 0.8]}}]}}, "notes_on_the_results": {"doubts": ["This four-layer slab takes a slight (2×1) distortion, which is calculated and not a measured one."]}, "run_times": ["annealing of the layer with the learned potential PET-MAD and D3(BJ), 2 runs (144 to 160 atoms): 471 to 654 s each on 16 vCPUs (AMD EPYC).", "search for the precursor's poses on the layer with the learned potential PET-MAD and D3(BJ), 2 runs (149 to 165 atoms): 803 to 829 s each on 16 vCPUs (AMD EPYC).", "search for the precursor's reaction in the layer with the learned potential PET-MAD and D3(BJ), 3 runs (149 to 165 atoms): 1,640 to 3,914 s each on 16 vCPUs (AMD EPYC, Intel Xeon).", "r²SCAN+rVV10 relaxation of a molecule in the DFT code, with the learned potential PET-MAD choosing the steps (5 atoms): 22 s on 8 vCPUs (AMD EPYC).", "r²SCAN+rVV10 single point of a molecule in the DFT code, with a search for lower electronic states (5 atoms): 33 s on 8 vCPUs (AMD EPYC).", "r²SCAN+rVV10 relaxation, with the learned potential PET-MAD choosing the steps, 11 runs (144 to 165 atoms): 49 to 1,618 s each on 16 vCPUs (AMD EPYC, Intel Xeon).", "anneals by molecular dynamics, and relaxations with a learned potential, and not DFT, 5 runs (149 to 165 atoms): 62 to 230 s each on one shared H100.", "r²SCAN+rVV10 single point, with a search for lower electronic states, 10 runs (144 to 165 atoms): 405 to 2,394 s each on 16 vCPUs (AMD EPYC, Intel Xeon).", "r²SCAN+rVV10 search for a saddle in the DFT code, with the learned potential PET-MAD choosing the steps, 3 runs (149 to 165 atoms): 205 to 4,495 s each on 16 vCPUs (AMD EPYC, Intel Xeon).", "rev-vdW-DF2 single point, with a search for lower electronic states, 8 runs (144 to 165 atoms): 275 to 1,125 s each on 16 vCPUs (AMD EPYC, Intel Xeon).", "optB88-vdW single point, with a search for lower electronic states, 8 runs (144 to 165 atoms): 267 to 1,003 s each on 16 vCPUs (AMD EPYC, Intel Xeon).", "rev-vdW-DF2 single point of a molecule in the DFT code, with a search for lower electronic states (5 atoms): 16 s on 8 vCPUs (AMD EPYC).", "optB88-vdW single point of a molecule in the DFT code, with a search for lower electronic states (5 atoms): 15 s on 8 vCPUs (AMD EPYC)."]}